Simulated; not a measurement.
{"material": "amorphous LuPO₄ on 4H-SiC", "family": "amorphous insulators on GaN and silicon carbide", "design": {"channel": "4H-SiC", "host": "Lu", "guest": "P", "share": 0.5, "nitrogen": 0}, "what": "one periodic stack of amorphous LuPO₄ and 4H-SiC(0001), with two interfaces", "formula": "Lu16C120H24O76P16Si120", "method": "Quenched from the melt with the learned potential PET-MAD, and partly relaxed in r²SCAN with the channel's inner planes held. The barriers use this stack's line-up, HSE06 edges for the channel, and dielectric-dependent PBE0 edges for the vibrating glass. The channel is two mirrored halves, whose backs are capped with hydrogen and face each other across a gap.", "check_against_measurements": {"summary": "Barriers for holes were compared with 18 photoemission values from three groups, mostly of simple oxides on GaN. A change of insulator within one group's values was 0.63 eV off, against 1.03 eV for predicting no change, but among the metal oxides alone it was hardly better than predicting no change. Barriers for electrons failed the same check (1.6 eV off, no better than no change), and oxynitrides, the interface's own dipole and the other properties are unchecked.", "properties": {"barrier for holes": {"bar": "missed, with an error in a change of 0.63 eV, where 0.5 was allowed and predicting no change gives 1.03", "least_change_taken_as_resolved": "0.65 eV"}}, "failed": {"barrier for electrons": "an error in a change of 1.63 eV, against a bar of 0.50 and 1.60 for predicting no change"}}, "known_limit": "Against 12 measured cases on GaN and SiC, ten of this method's conduction edges were within about 0.8 eV, as often high as low. MgO's was about 3 eV too low, and that of an oxide of Al and Ti 1.5 eV too high. So a change in the barrier for electrons between insulators was no better than predicting none.", "caveats": ["By our own rule, a cell is partly crystallised if its cations' strongest Bragg peak is over half a perfect crystal's. Glassy ones have 0.15 to 0.4 of it, and some lie between.", "The hybrid's gaps of these glasses can miss those of real films by about 2 eV either way. Silica's is 9.9 eV against a measured 8.9 (Afanas'ev and Stesmans, 2000), and MgO's barriers on GaN are 2.3 eV for holes and 0.1 for electrons, against a measured 1.2 and 2.8 (Supardan and colleagues, 2019)."], "quench_ps": 14.4, "partly_crystallised": false, "strongest_bragg_peak_of_the_cations": 0.275, "barriers_ev": {"electrons": 3.318, "holes": 1.656}, "r2scan_gap_at_one_k_point_ev": 1.71, "largest_force_left_ev_angstrom": 0.135, "structure_from_learned_potential": {"lattice_angstrom": [[9.228, 5.328, 0.0], [-9.228, 5.328, 0.0], [0.0, 0.0, 45.967]], "sites_fractional": [["Si", 0.0008, 0.5004, 0.5957], ["Si", 0.1648, 0.8355, 0.593], ["Si", 0.0044, 0.0017, 0.5947], ["Si", 0.1647, 0.333, 0.5956], ["Si", 0.3311, 0.673, 0.5944], ["Si", 0.3311, 0.1717, 0.5974], ["Si", 0.4958, 0.5048, 0.599], ["Si", 0.6713, 0.8471, 0.5972], ["Si", 0.4933, 0.0009, 0.5946], ["Si", 0.6657, 0.3342, 0.5973], ["Si", 0.833, 0.6677, 0.5975], ["Si", 0.8358, 0.17, 0.5938], ["C", 0.1657, 0.6689, 0.5812], ["C", 0.3312, 0.0052, 0.5817], ["C", 0.1684, 0.1701, 0.5814], ["C", 0.3319, 0.5052, 0.5833], ["C", 0.5008, 0.8372, 0.5827], ["C", 0.5, 0.3388, 0.584], ["C", 0.6659, 0.673, 0.5855], ["C", 0.8358, 0.0034, 0.5818], ["C", 0.6641, 0.1663, 0.583], ["C", 0.8321, 0.501, 0.5832], ["C", 0.997, 0.8309, 0.5818], ["C", 0.9999, 0.3348, 0.5814], ["Si", 0.1662, 0.6664, 0.5405], ["Si", 0.3331, 0.0017, 0.5408], ["Si", 0.1674, 0.1674, 0.5411], ["Si", 0.3333, 0.5008, 0.5416], ["Si", 0.5005, 0.8338, 0.5411], ["Si", 0.4999, 0.3346, 0.5423], ["Si", 0.6664, 0.6677, 0.5425], ["Si", 0.8337, 0.0003, 0.5409], ["Si", 0.6658, 0.1667, 0.5413], ["Si", 0.8328, 0.5004, 0.5418], ["Si", 0.999, 0.8322, 0.5409], ["Si", 0.0, 0.3333, 0.5408], ["C", 0.1667, 0.5, 0.5278], ["C", 0.3333, 0.8333, 0.5278], ["C", 0.1667, 1.0, 0.5278], ["C", 0.3333, 0.3333, 0.5278], ["C", 0.5, 0.6667, 0.5278], ["C", 0.5, 0.1667, 0.5278], ["C", 0.6667, 0.5, 0.5278], ["C", 0.8333, 0.8333, 0.5278], ["C", 0.6667, 1.0, 0.5278], ["C", 0.8333, 0.3333, 0.5278], ["C", 0.0, 0.6667, 0.5278], ["C", 0.0, 0.1667, 0.5278], ["Si", 0.1667, 0.5, 0.4866], ["Si", 0.3333, 0.8333, 0.4866], ["Si", 0.1667, 1.0, 0.4866], ["Si", 0.3333, 0.3333, 0.4866], ["Si", 0.5, 0.6667, 0.4866], ["Si", 0.5, 0.1667, 0.4866], ["Si", 0.6667, 0.5, 0.4866], ["Si", 0.8333, 0.8333, 0.4866], ["Si", 0.6667, 1.0, 0.4866], ["Si", 0.8333, 0.3333, 0.4866], ["Si", 0.0, 0.6667, 0.4866], ["Si", 0.0, 0.1667, 0.4866], ["C", 0.1667, 0.6667, 0.4729], ["C", 0.3333, 0.0, 0.4729], ["C", 0.1667, 0.1667, 0.4729], ["C", 0.3333, 0.5, 0.4729], ["C", 0.5, 0.8333, 0.4729], ["C", 0.5, 0.3333, 0.4729], ["C", 0.6667, 0.6667, 0.4729], ["C", 0.8333, 0.0, 0.4729], ["C", 0.6667, 0.1667, 0.4729], ["C", 0.8333, 0.5, 0.4729], ["C", 0.0, 0.8333, 0.4729], ["C", 0.0, 0.3333, 0.4729], ["Si", 0.1667, 0.6667, 0.4318], ["Si", 0.3333, 0.0, 0.4318], ["Si", 0.1667, 0.1667, 0.4318], ["Si", 0.3333, 0.5, 0.4318], ["Si", 0.5, 0.8333, 0.4318], ["Si", 0.5, 0.3333, 0.4318], ["Si", 0.6667, 0.6667, 0.4318], ["Si", 0.8333, 0.0, 0.4318], ["Si", 0.6667, 0.1667, 0.4318], ["Si", 0.8333, 0.5, 0.4318], ["Si", 0.0, 0.8333, 0.4318], ["Si", 0.0, 0.3333, 0.4318], ["C", 1.0, 0.5, 0.4183], ["C", 0.1667, 0.8333, 0.4183], ["C", 0.0, 0.0, 0.4183], ["C", 0.1667, 0.3333, 0.4183], ["C", 0.3333, 0.6667, 0.4183], ["C", 0.3333, 0.1667, 0.4183], ["C", 0.5, 0.5, 0.4183], ["C", 0.6667, 0.8333, 0.4183], ["C", 0.5, 1.0, 0.4183], ["C", 0.6667, 0.3333, 0.4183], ["C", 0.8333, 0.6667, 0.4183], ["C", 0.8333, 0.1667, 0.4183], ["Si", 1.0, 0.5, 0.3771], ["Si", 0.1667, 0.8333, 0.3771], ["Si", 0.0, 0.0, 0.3771], ["Si", 0.1667, 0.3333, 0.3771], ["Si", 0.3333, 0.6667, 0.3771], ["Si", 0.3333, 0.1667, 0.3771], ["Si", 0.5, 0.5, 0.3771], ["Si", 0.6667, 0.8333, 0.3771], ["Si", 0.5, 1.0, 0.3771], ["Si", 0.6667, 0.3333, 0.3771], ["Si", 0.8333, 0.6667, 0.3771], ["Si", 0.8333, 0.1667, 0.3771], ["C", 0.1667, 0.6667, 0.3633], ["C", 0.3333, 0.0, 0.3633], ["C", 0.1667, 0.1667, 0.3633], ["C", 0.3333, 0.5, 0.3633], ["C", 0.5, 0.8333, 0.3633], ["C", 0.5, 0.3333, 0.3633], ["C", 0.6667, 0.6667, 0.3633], ["C", 0.8333, 0.0, 0.3633], ["C", 0.6667, 0.1667, 0.3633], ["C", 0.8333, 0.5, 0.3633], ["C", 0.0, 0.8333, 0.3633], ["C", 0.0, 0.3333, 0.3633], ["H", 0.1667, 0.6667, 0.3401], ["H", 0.3333, 0.0, 0.3401], ["H", 0.1667, 0.1667, 0.3401], ["H", 0.3333, 0.5, 0.3401], ["H", 0.5, 0.8333, 0.3401], ["H", 0.5, 0.3333, 0.3401], ["H", 0.6667, 0.6667, 0.3401], ["H", 0.8333, 0.0, 0.3401], ["H", 0.6667, 0.1667, 0.3401], ["H", 0.8333, 0.5, 0.3401], ["H", 0.0, 0.8333, 0.3401], ["H", 0.0, 0.3333, 0.3401], ["Si", 0.0024, 0.509, 0.9998], ["Si", 0.1689, 0.8354, 0.001], ["Si", 0.9995, 0.0031, 0.0076], ["Si", 0.1705, 0.3397, 0.0012], ["Si", 0.3397, 0.6734, 0.9987], ["Si", 0.3369, 0.1719, 0.001], ["Si", 0.4979, 0.4988, 0.001], ["Si", 0.6659, 0.8331, 0.9979], ["Si", 0.5097, 0.0046, 0.9975], ["Si", 0.6682, 0.3358, 0.9993], ["Si", 0.8338, 0.6672, 0.0016], ["Si", 0.8343, 0.1762, 0.9973], ["C", 0.1698, 0.6707, 0.0137], ["C", 0.3369, 0.0033, 0.0114], ["C", 0.1682, 0.1699, 0.0143], ["C", 0.3352, 0.504, 0.0143], ["C", 0.5041, 0.8379, 0.0136], ["C", 0.5012, 0.3352, 0.0144], ["C", 0.6667, 0.6665, 0.0127], ["C", 0.8332, 0.0045, 0.0122], ["C", 0.6688, 0.1703, 0.0137], ["C", 0.8351, 0.5026, 0.0142], ["C", 0.0014, 0.8362, 0.0145], ["C", 0.0034, 0.3403, 0.012], ["Si", 0.1676, 0.6671, 0.0548], ["Si", 0.3351, 0.0005, 0.0542], ["Si", 0.1674, 0.1677, 0.0559], ["Si", 0.3338, 0.5014, 0.055], ["Si", 0.5008, 0.8344, 0.0542], ["Si", 0.5006, 0.3336, 0.0551], ["Si", 0.6658, 0.6661, 0.0546], ["Si", 0.832, 0.0009, 0.0548], ["Si", 0.6669, 0.1669, 0.0542], ["Si", 0.8333, 0.4997, 0.055], ["Si", 0.0002, 0.8332, 0.056], ["Si", 0.0002, 0.3352, 0.0542], ["C", 0.1667, 0.5, 0.0684], ["C", 0.3333, 0.8333, 0.0684], ["C", 0.1667, 1.0, 0.0684], ["C", 0.3333, 0.3333, 0.0684], ["C", 0.5, 0.6667, 0.0684], ["C", 0.5, 0.1667, 0.0684], ["C", 0.6667, 0.5, 0.0684], ["C", 0.8333, 0.8333, 0.0684], ["C", 0.6667, 1.0, 0.0684], ["C", 0.8333, 0.3333, 0.0684], ["C", 0.0, 0.6667, 0.0684], ["C", 0.0, 0.1667, 0.0684], ["Si", 0.1667, 0.5, 0.1095], ["Si", 0.3333, 0.8333, 0.1095], ["Si", 0.1667, 1.0, 0.1095], ["Si", 0.3333, 0.3333, 0.1095], ["Si", 0.5, 0.6667, 0.1095], ["Si", 0.5, 0.1667, 0.1095], ["Si", 0.6667, 0.5, 0.1095], ["Si", 0.8333, 0.8333, 0.1095], ["Si", 0.6667, 1.0, 0.1095], ["Si", 0.8333, 0.3333, 0.1095], ["Si", 0.0, 0.6667, 0.1095], ["Si", 0.0, 0.1667, 0.1095], ["C", 0.1667, 0.6667, 0.1233], ["C", 0.3333, 0.0, 0.1233], ["C", 0.1667, 0.1667, 0.1233], ["C", 0.3333, 0.5, 0.1233], ["C", 0.5, 0.8333, 0.1233], ["C", 0.5, 0.3333, 0.1233], ["C", 0.6667, 0.6667, 0.1233], ["C", 0.8333, 0.0, 0.1233], ["C", 0.6667, 0.1667, 0.1233], ["C", 0.8333, 0.5, 0.1233], ["C", 0.0, 0.8333, 0.1233], ["C", 0.0, 0.3333, 0.1233], ["Si", 0.1667, 0.6667, 0.1643], ["Si", 0.3333, 0.0, 0.1643], ["Si", 0.1667, 0.1667, 0.1643], ["Si", 0.3333, 0.5, 0.1643], ["Si", 0.5, 0.8333, 0.1643], ["Si", 0.5, 0.3333, 0.1643], ["Si", 0.6667, 0.6667, 0.1643], ["Si", 0.8333, 0.0, 0.1643], ["Si", 0.6667, 0.1667, 0.1643], ["Si", 0.8333, 0.5, 0.1643], ["Si", 0.0, 0.8333, 0.1643], ["Si", 0.0, 0.3333, 0.1643], ["C", 1.0, 0.5, 0.1779], ["C", 0.1667, 0.8333, 0.1779], ["C", 0.0, 0.0, 0.1779], ["C", 0.1667, 0.3333, 0.1779], ["C", 0.3333, 0.6667, 0.1779], ["C", 0.3333, 0.1667, 0.1779], ["C", 0.5, 0.5, 0.1779], ["C", 0.6667, 0.8333, 0.1779], ["C", 0.5, 1.0, 0.1779], ["C", 0.6667, 0.3333, 0.1779], ["C", 0.8333, 0.6667, 0.1779], ["C", 0.8333, 0.1667, 0.1779], ["Si", 1.0, 0.5, 0.2191], ["Si", 0.1667, 0.8333, 0.2191], ["Si", 0.0, 0.0, 0.2191], ["Si", 0.1667, 0.3333, 0.2191], ["Si", 0.3333, 0.6667, 0.2191], ["Si", 0.3333, 0.1667, 0.2191], ["Si", 0.5, 0.5, 0.2191], ["Si", 0.6667, 0.8333, 0.2191], ["Si", 0.5, 1.0, 0.2191], ["Si", 0.6667, 0.3333, 0.2191], ["Si", 0.8333, 0.6667, 0.2191], ["Si", 0.8333, 0.1667, 0.2191], ["C", 0.1667, 0.6667, 0.2328], ["C", 0.3333, 0.0, 0.2328], ["C", 0.1667, 0.1667, 0.2328], ["C", 0.3333, 0.5, 0.2328], ["C", 0.5, 0.8333, 0.2328], ["C", 0.5, 0.3333, 0.2328], ["C", 0.6667, 0.6667, 0.2328], ["C", 0.8333, 0.0, 0.2328], ["C", 0.6667, 0.1667, 0.2328], ["C", 0.8333, 0.5, 0.2328], ["C", 0.0, 0.8333, 0.2328], ["C", 0.0, 0.3333, 0.2328], ["H", 0.1667, 0.6667, 0.2561], ["H", 0.3333, 0.0, 0.2561], ["H", 0.1667, 0.1667, 0.2561], ["H", 0.3333, 0.5, 0.2561], ["H", 0.5, 0.8333, 0.2561], ["H", 0.5, 0.3333, 0.2561], ["H", 0.6667, 0.6667, 0.2561], ["H", 0.8333, 0.0, 0.2561], ["H", 0.6667, 0.1667, 0.2561], ["H", 0.8333, 0.5, 0.2561], ["H", 0.0, 0.8333, 0.2561], ["H", 0.0, 0.3333, 0.2561], ["O", 0.499, 0.3907, 0.7305], ["O", 0.5251, 0.0097, 0.9623], ["P", 0.9995, 0.6825, 0.9517], ["P", 0.3311, 0.3345, 0.9521], ["Lu", 0.6708, 0.1074, 0.7214], ["Lu", 0.7018, 0.8508, 0.7798], ["O", 0.667, 0.8252, 0.9636], ["Lu", 0.2446, 0.9242, 0.7176], ["O", 0.5261, 0.7109, 0.894], ["O", 0.2695, 0.37, 0.7772], ["O", 0.4061, 0.9452, 0.7808], ["P", 0.317, 0.8414, 0.644], ["O", 0.6243, 0.1666, 0.8041], ["O", 0.7038, 0.5451, 0.8587], ["O", 0.9923, 0.6982, 0.9202], ["O", 0.8384, 0.1689, 0.6302], ["O", 0.2328, 0.9718, 0.8899], ["O", 0.5983, 0.9246, 0.8122], ["O", 0.333, 0.1236, 0.7402], ["O", 0.194, 0.3332, 0.9655], ["P", 0.7668, 0.0379, 0.6526], ["O", 0.4682, 0.4696, 0.965], ["O", 0.4971, 0.1924, 0.6978], ["O", 0.0527, 0.8699, 0.7909], ["O", 0.7136, 0.4919, 0.6748], ["O", 0.8519, 0.6177, 0.779], ["O", 0.3036, 0.844, 0.6757], ["O", 0.9617, 0.617, 0.866], ["O", 0.8417, 0.8892, 0.8878], ["O", 0.3293, 0.1745, 0.6332], ["Lu", 0.0189, 0.8289, 0.8806], ["O", 0.9271, 0.1553, 0.7216], ["O", 0.972, 0.6334, 0.6742], ["Lu", 0.6724, 0.5044, 0.8112], ["O", 0.8632, 0.6789, 0.9659], ["O", 0.8327, 0.6684, 0.6333], ["Lu", 0.6241, 0.7983, 0.8497], ["O", 0.4439, 0.8853, 0.7226], ["O", 0.4773, 0.5046, 0.6344], ["O", 0.4149, 0.6507, 0.6998], ["O", 0.3686, 0.2242, 0.8723], ["O", 0.7652, 0.36, 0.885], ["O", 0.1969, 0.1293, 0.7997], ["P", 0.5003, 0.7783, 0.7214], ["P", 0.2928, 0.3044, 0.8045], ["P", 0.8395, 0.6454, 0.6675], ["O", 0.1377, 0.8168, 0.9651], ["O", 0.1154, 0.0008, 0.696], ["O", 0.8355, 0.1946, 0.9632], ["O", 0.4511, 0.3447, 0.8063], ["O", 0.919, 0.0059, 0.7995], ["O", 0.9951, 0.1625, 0.8912], ["O", 0.7707, 0.0383, 0.8591], ["O", 0.0602, 0.7714, 0.7427], ["O", 0.0463, 0.3426, 0.6789], ["Lu", 0.6812, 0.1771, 0.8477], ["O", 0.0505, 0.9593, 0.8407], ["O", 0.0165, 0.995, 0.6287], ["P", 0.8101, 0.4868, 0.863], ["O", 0.1258, 0.4179, 0.7294], ["O", 0.3296, 0.7602, 0.9033], ["Lu", 0.6821, 0.2076, 0.9335], ["O", 0.3246, 0.3314, 0.9205], ["P", 0.3872, 0.1, 0.8841], ["Lu", 0.1352, 0.1428, 0.661], ["P", 0.0482, 0.9951, 0.8093], ["Lu", 0.8601, 0.393, 0.6631], ["P", 0.3674, 0.6714, 0.883], ["O", 0.2331, 0.3337, 0.8317], ["O", 0.3291, 0.1966, 0.9652], ["Lu", 0.2833, 0.4979, 0.6622], ["O", 0.1683, 0.3296, 0.6306], ["O", 0.3474, 0.6791, 0.9643], ["Lu", 0.9025, 0.9351, 0.7102], ["O", 0.315, 0.3469, 0.684], ["O", 0.6644, 0.8759, 0.7155], ["O", 0.8165, 0.7554, 0.6829], ["O", 0.6067, 0.2376, 0.7461], ["O", 0.7325, 0.0359, 0.9117], ["O", 0.6775, 0.077, 0.672], ["O", 0.8647, 0.8281, 0.7527], ["P", 0.8409, 0.0346, 0.8893], ["O", 0.4565, 0.9722, 0.6308], ["P", 0.9546, 0.762, 0.7657], ["P", 0.5581, 0.0164, 0.7903], ["O", 0.6666, 0.3228, 0.6325], ["Lu", 0.22, 0.2999, 0.878], ["P", 0.4836, 0.24, 0.7302], ["O", 0.3987, 0.7209, 0.8511], ["P", 0.9957, 0.3151, 0.7115], ["O", 0.6656, 0.0267, 0.7647], ["O", 0.4691, 0.0626, 0.8611], ["O", 0.7927, 0.4074, 0.833], ["O", 0.4804, 0.1387, 0.9118], ["O", 0.6666, 0.3422, 0.9647], ["O", 0.6807, 0.8963, 0.6334], ["Lu", 0.511, 0.8269, 0.9347], ["O", 0.4891, 0.6961, 0.7503], ["O", 0.0008, 0.5446, 0.9635], ["O", 0.8621, 0.3376, 0.7105], ["O", 0.8872, 0.037, 0.6695], ["Lu", 0.346, 0.4606, 0.736], ["O", 0.0122, 0.4932, 0.6301], ["O", 0.2615, 0.5093, 0.8849], ["Lu", 0.4964, 0.3367, 0.6629], ["O", 0.183, 0.834, 0.6291], ["O", 0.3268, 0.7022, 0.6323], ["O", 0.6605, 0.6979, 0.8128]]}, "structure_after_r2scan": {"lattice_angstrom": [[9.228, 5.328, 0.0], [-9.228, 5.328, 0.0], [0.0, 0.0, 45.967]], "sites_fractional": [["Si", 0.0004, 0.4963, 0.596], ["Si", 0.1645, 0.8318, 0.5933], ["Si", 0.0047, 0.998, 0.5949], ["Si", 0.164, 0.3283, 0.5959], ["Si", 0.3307, 0.6686, 0.5945], ["Si", 0.3311, 0.1672, 0.5975], ["Si", 0.4959, 0.5003, 0.5992], ["Si", 0.6715, 0.8425, 0.5972], ["Si", 0.4932, 0.9967, 0.5948], ["Si", 0.6662, 0.3302, 0.5975], ["Si", 0.8334, 0.664, 0.5975], ["Si", 0.8351, 0.1655, 0.5943], ["C", 0.1652, 0.6652, 0.5813], ["C", 0.3312, 0.0014, 0.5817], ["C", 0.1684, 0.1666, 0.5814], ["C", 0.3316, 0.5013, 0.5836], ["C", 0.5008, 0.8334, 0.5827], ["C", 0.5003, 0.335, 0.5842], ["C", 0.666, 0.6692, 0.5856], ["C", 0.8359, 0.0002, 0.5819], ["C", 0.6641, 0.1625, 0.5831], ["C", 0.8321, 0.4978, 0.5832], ["C", 0.997, 0.8275, 0.5818], ["C", 0.9993, 0.3307, 0.5817], ["Si", 0.1659, 0.6657, 0.5408], ["Si", 0.333, 0.0011, 0.541], ["Si", 0.1673, 0.1669, 0.5412], ["Si", 0.3331, 0.5001, 0.5418], ["Si", 0.5005, 0.8332, 0.5412], ["Si", 0.5, 0.334, 0.5424], ["Si", 0.6664, 0.667, 0.5426], ["Si", 0.8339, 0.9999, 0.5412], ["Si", 0.6658, 0.1659, 0.5415], ["Si", 0.8329, 0.4997, 0.542], ["Si", 0.9991, 0.8316, 0.5411], ["Si", 0.9998, 0.3325, 0.5411], ["C", 0.1667, 0.5, 0.5278], ["C", 0.3333, 0.8333, 0.5278], ["C", 0.1667, 1.0, 0.5278], ["C", 0.3333, 0.3333, 0.5278], ["C", 0.5, 0.6667, 0.5278], ["C", 0.5, 0.1667, 0.5278], ["C", 0.6667, 0.5, 0.5278], ["C", 0.8333, 0.8333, 0.5278], ["C", 0.6667, 1.0, 0.5278], ["C", 0.8333, 0.3333, 0.5278], ["C", 0.0, 0.6667, 0.5278], ["C", 0.0, 0.1667, 0.5278], ["Si", 0.1667, 0.5, 0.4866], ["Si", 0.3333, 0.8333, 0.4866], ["Si", 0.1667, 1.0, 0.4866], ["Si", 0.3333, 0.3333, 0.4866], ["Si", 0.5, 0.6667, 0.4866], ["Si", 0.5, 0.1667, 0.4866], ["Si", 0.6667, 0.5, 0.4866], ["Si", 0.8333, 0.8333, 0.4866], ["Si", 0.6667, 1.0, 0.4866], ["Si", 0.8333, 0.3333, 0.4866], ["Si", 0.0, 0.6667, 0.4866], ["Si", 0.0, 0.1667, 0.4866], ["C", 0.1667, 0.6667, 0.4729], ["C", 0.3333, 0.0, 0.4729], ["C", 0.1667, 0.1667, 0.4729], ["C", 0.3333, 0.5, 0.4729], ["C", 0.5, 0.8333, 0.4729], ["C", 0.5, 0.3333, 0.4729], ["C", 0.6667, 0.6667, 0.4729], ["C", 0.8333, 0.0, 0.4729], ["C", 0.6667, 0.1667, 0.4729], ["C", 0.8333, 0.5, 0.4729], ["C", 0.0, 0.8333, 0.4729], ["C", 0.0, 0.3333, 0.4729], ["Si", 0.1667, 0.6667, 0.4318], ["Si", 0.3333, 0.0, 0.4318], ["Si", 0.1667, 0.1667, 0.4318], ["Si", 0.3333, 0.5, 0.4318], ["Si", 0.5, 0.8333, 0.4318], ["Si", 0.5, 0.3333, 0.4318], ["Si", 0.6667, 0.6667, 0.4318], ["Si", 0.8333, 0.0, 0.4318], ["Si", 0.6667, 0.1667, 0.4318], ["Si", 0.8333, 0.5, 0.4318], ["Si", 0.0, 0.8333, 0.4318], ["Si", 0.0, 0.3333, 0.4318], ["C", 1.0, 0.5, 0.4183], ["C", 0.1667, 0.8333, 0.4183], ["C", 0.0, 0.0, 0.4183], ["C", 0.1667, 0.3333, 0.4183], ["C", 0.3333, 0.6667, 0.4183], ["C", 0.3333, 0.1667, 0.4183], ["C", 0.5, 0.5, 0.4183], ["C", 0.6667, 0.8333, 0.4183], ["C", 0.5, 1.0, 0.4183], ["C", 0.6667, 0.3333, 0.4183], ["C", 0.8333, 0.6667, 0.4183], ["C", 0.8333, 0.1667, 0.4183], ["Si", 1.0, 0.5, 0.3771], ["Si", 0.1667, 0.8333, 0.3771], ["Si", 0.0, 0.0, 0.3771], ["Si", 0.1667, 0.3333, 0.3771], ["Si", 0.3333, 0.6667, 0.3771], ["Si", 0.3333, 0.1667, 0.3771], ["Si", 0.5, 0.5, 0.3771], ["Si", 0.6667, 0.8333, 0.3771], ["Si", 0.5, 1.0, 0.3771], ["Si", 0.6667, 0.3333, 0.3771], ["Si", 0.8333, 0.6667, 0.3771], ["Si", 0.8333, 0.1667, 0.3771], ["C", 0.1667, 0.6667, 0.3633], ["C", 0.3333, 0.0, 0.3633], ["C", 0.1667, 0.1667, 0.3633], ["C", 0.3333, 0.5, 0.3633], ["C", 0.5, 0.8333, 0.3633], ["C", 0.5, 0.3333, 0.3633], ["C", 0.6667, 0.6667, 0.3633], ["C", 0.8333, 0.0, 0.3633], ["C", 0.6667, 0.1667, 0.3633], ["C", 0.8333, 0.5, 0.3633], ["C", 0.0, 0.8333, 0.3633], ["C", 0.0, 0.3333, 0.3633], ["H", 0.1667, 0.6667, 0.3401], ["H", 0.3333, 0.0, 0.3401], ["H", 0.1667, 0.1667, 0.3401], ["H", 0.3333, 0.5, 0.3401], ["H", 0.5, 0.8333, 0.3401], ["H", 0.5, 0.3333, 0.3401], ["H", 0.6667, 0.6667, 0.3401], ["H", 0.8333, 0.0, 0.3401], ["H", 0.6667, 0.1667, 0.3401], ["H", 0.8333, 0.5, 0.3401], ["H", 0.0, 0.8333, 0.3401], ["H", 0.0, 0.3333, 0.3401], ["Si", 0.0006, 0.5059, 0.0001], ["Si", 0.1672, 0.8329, 0.0009], ["Si", 0.9979, 0.0009, 0.0075], ["Si", 0.1686, 0.3373, 0.0011], ["Si", 0.3371, 0.6705, 0.9989], ["Si", 0.3352, 0.1692, 0.0008], ["Si", 0.4957, 0.4962, 0.0006], ["Si", 0.6637, 0.8303, 0.9977], ["Si", 0.5078, 0.0011, 0.9974], ["Si", 0.6661, 0.3326, 0.999], ["Si", 0.8316, 0.6646, 0.0016], ["Si", 0.8324, 0.173, 0.9971], ["C", 0.1681, 0.6685, 0.0139], ["C", 0.3352, 0.0009, 0.0114], ["C", 0.1665, 0.1675, 0.0144], ["C", 0.3336, 0.5017, 0.0143], ["C", 0.5022, 0.8352, 0.0137], ["C", 0.4999, 0.3332, 0.0143], ["C", 0.6649, 0.6641, 0.0126], ["C", 0.8315, 0.0019, 0.0122], ["C", 0.6671, 0.1678, 0.0136], ["C", 0.833, 0.4999, 0.0142], ["C", 0.9999, 0.8343, 0.0145], ["C", 0.0018, 0.3376, 0.0121], ["Si", 0.1675, 0.6669, 0.0546], ["Si", 0.3348, 0.0001, 0.054], ["Si", 0.1671, 0.1673, 0.0558], ["Si", 0.3335, 0.501, 0.0548], ["Si", 0.5005, 0.8338, 0.0541], ["Si", 0.5005, 0.3331, 0.0548], ["Si", 0.6652, 0.6653, 0.0543], ["Si", 0.8317, 0.0004, 0.0546], ["Si", 0.6666, 0.1665, 0.054], ["Si", 0.8326, 0.499, 0.0548], ["Si", 0.9999, 0.8329, 0.0559], ["Si", 0.0, 0.3348, 0.0541], ["C", 0.1667, 0.5, 0.0684], ["C", 0.3333, 0.8333, 0.0684], ["C", 0.1667, 1.0, 0.0684], ["C", 0.3333, 0.3333, 0.0684], ["C", 0.5, 0.6667, 0.0684], ["C", 0.5, 0.1667, 0.0684], ["C", 0.6667, 0.5, 0.0684], ["C", 0.8333, 0.8333, 0.0684], ["C", 0.6667, 1.0, 0.0684], ["C", 0.8333, 0.3333, 0.0684], ["C", 0.0, 0.6667, 0.0684], ["C", 0.0, 0.1667, 0.0684], ["Si", 0.1667, 0.5, 0.1095], ["Si", 0.3333, 0.8333, 0.1095], ["Si", 0.1667, 1.0, 0.1095], ["Si", 0.3333, 0.3333, 0.1095], ["Si", 0.5, 0.6667, 0.1095], ["Si", 0.5, 0.1667, 0.1095], ["Si", 0.6667, 0.5, 0.1095], ["Si", 0.8333, 0.8333, 0.1095], ["Si", 0.6667, 1.0, 0.1095], ["Si", 0.8333, 0.3333, 0.1095], ["Si", 0.0, 0.6667, 0.1095], ["Si", 0.0, 0.1667, 0.1095], ["C", 0.1667, 0.6667, 0.1233], ["C", 0.3333, 0.0, 0.1233], ["C", 0.1667, 0.1667, 0.1233], ["C", 0.3333, 0.5, 0.1233], ["C", 0.5, 0.8333, 0.1233], ["C", 0.5, 0.3333, 0.1233], ["C", 0.6667, 0.6667, 0.1233], ["C", 0.8333, 0.0, 0.1233], ["C", 0.6667, 0.1667, 0.1233], ["C", 0.8333, 0.5, 0.1233], ["C", 0.0, 0.8333, 0.1233], ["C", 0.0, 0.3333, 0.1233], ["Si", 0.1667, 0.6667, 0.1643], ["Si", 0.3333, 0.0, 0.1643], ["Si", 0.1667, 0.1667, 0.1643], ["Si", 0.3333, 0.5, 0.1643], ["Si", 0.5, 0.8333, 0.1643], ["Si", 0.5, 0.3333, 0.1643], ["Si", 0.6667, 0.6667, 0.1643], ["Si", 0.8333, 0.0, 0.1643], ["Si", 0.6667, 0.1667, 0.1643], ["Si", 0.8333, 0.5, 0.1643], ["Si", 0.0, 0.8333, 0.1643], ["Si", 0.0, 0.3333, 0.1643], ["C", 1.0, 0.5, 0.1779], ["C", 0.1667, 0.8333, 0.1779], ["C", 0.0, 0.0, 0.1779], ["C", 0.1667, 0.3333, 0.1779], ["C", 0.3333, 0.6667, 0.1779], ["C", 0.3333, 0.1667, 0.1779], ["C", 0.5, 0.5, 0.1779], ["C", 0.6667, 0.8333, 0.1779], ["C", 0.5, 1.0, 0.1779], ["C", 0.6667, 0.3333, 0.1779], ["C", 0.8333, 0.6667, 0.1779], ["C", 0.8333, 0.1667, 0.1779], ["Si", 1.0, 0.5, 0.2191], ["Si", 0.1667, 0.8333, 0.2191], ["Si", 0.0, 0.0, 0.2191], ["Si", 0.1667, 0.3333, 0.2191], ["Si", 0.3333, 0.6667, 0.2191], ["Si", 0.3333, 0.1667, 0.2191], ["Si", 0.5, 0.5, 0.2191], ["Si", 0.6667, 0.8333, 0.2191], ["Si", 0.5, 1.0, 0.2191], ["Si", 0.6667, 0.3333, 0.2191], ["Si", 0.8333, 0.6667, 0.2191], ["Si", 0.8333, 0.1667, 0.2191], ["C", 0.1667, 0.6667, 0.2328], ["C", 0.3333, 0.0, 0.2328], ["C", 0.1667, 0.1667, 0.2328], ["C", 0.3333, 0.5, 0.2328], ["C", 0.5, 0.8333, 0.2328], ["C", 0.5, 0.3333, 0.2328], ["C", 0.6667, 0.6667, 0.2328], ["C", 0.8333, 0.0, 0.2328], ["C", 0.6667, 0.1667, 0.2328], ["C", 0.8333, 0.5, 0.2328], ["C", 0.0, 0.8333, 0.2328], ["C", 0.0, 0.3333, 0.2328], ["H", 0.1667, 0.6667, 0.2561], ["H", 0.3333, 0.0, 0.2561], ["H", 0.1667, 0.1667, 0.2561], ["H", 0.3333, 0.5, 0.2561], ["H", 0.5, 0.8333, 0.2561], ["H", 0.5, 0.3333, 0.2561], ["H", 0.6667, 0.6667, 0.2561], ["H", 0.8333, 0.0, 0.2561], ["H", 0.6667, 0.1667, 0.2561], ["H", 0.8333, 0.5, 0.2561], ["H", 0.0, 0.8333, 0.2561], ["H", 0.0, 0.3333, 0.2561], ["O", 0.5064, 0.3764, 0.7328], ["O", 0.523, 0.0024, 0.9624], ["P", 0.9968, 0.6761, 0.952], ["P", 0.3268, 0.3296, 0.9518], ["Lu", 0.6757, 0.091, 0.7226], ["Lu", 0.6961, 0.817, 0.7787], ["O", 0.662, 0.8199, 0.9635], ["Lu", 0.2429, 0.9029, 0.7182], ["O", 0.5128, 0.685, 0.8945], ["O", 0.2634, 0.3345, 0.7757], ["O", 0.3997, 0.9142, 0.7796], ["P", 0.3171, 0.8342, 0.644], ["O", 0.614, 0.1251, 0.8061], ["O", 0.6868, 0.5142, 0.8585], ["O", 0.9885, 0.6849, 0.9205], ["O", 0.8363, 0.1605, 0.631], ["O", 0.2162, 0.9555, 0.8919], ["O", 0.5822, 0.8773, 0.8108], ["O", 0.3378, 0.1069, 0.7387], ["O", 0.1908, 0.3293, 0.9654], ["P", 0.767, 0.0273, 0.653], ["O", 0.4642, 0.465, 0.9646], ["O", 0.5136, 0.1914, 0.6978], ["O", 0.0433, 0.8343, 0.7906], ["O", 0.7146, 0.4863, 0.6749], ["O", 0.8471, 0.5828, 0.7776], ["O", 0.3033, 0.8333, 0.6757], ["O", 0.9445, 0.5876, 0.8671], ["O", 0.8315, 0.8644, 0.8887], ["O", 0.3301, 0.1679, 0.6332], ["Lu", 0.0062, 0.8049, 0.8802], ["O", 0.93, 0.1433, 0.7219], ["O", 0.9728, 0.6262, 0.6745], ["Lu", 0.664, 0.4697, 0.81], ["O", 0.8615, 0.6746, 0.966], ["O", 0.8351, 0.6601, 0.6331], ["Lu", 0.6108, 0.7609, 0.8487], ["O", 0.4465, 0.8681, 0.7223], ["O", 0.477, 0.4958, 0.6347], ["O", 0.4185, 0.6377, 0.6985], ["O", 0.3614, 0.205, 0.8732], ["O", 0.7488, 0.3339, 0.8869], ["O", 0.1894, 0.0942, 0.7988], ["P", 0.5024, 0.761, 0.7209], ["P", 0.2832, 0.2695, 0.8036], ["P", 0.8412, 0.6387, 0.6674], ["O", 0.1341, 0.812, 0.9651], ["O", 0.1163, 0.9869, 0.6964], ["O", 0.8332, 0.1886, 0.963], ["O", 0.4414, 0.3107, 0.8065], ["O", 0.9125, 0.9737, 0.7978], ["O", 0.9809, 0.1376, 0.8898], ["O", 0.7528, 0.0027, 0.8587], ["O", 0.0599, 0.7422, 0.7423], ["O", 0.0486, 0.3311, 0.6792], ["Lu", 0.6623, 0.1447, 0.8499], ["O", 0.0385, 0.927, 0.8398], ["O", 0.0189, 0.9889, 0.6287], ["P", 0.7934, 0.458, 0.8641], ["O", 0.1272, 0.4058, 0.7297], ["O", 0.3181, 0.738, 0.9029], ["Lu", 0.6764, 0.1975, 0.933], ["O", 0.3184, 0.3239, 0.9202], ["P", 0.3727, 0.0771, 0.8853], ["Lu", 0.1354, 0.1325, 0.6617], ["P", 0.0399, 0.9616, 0.8081], ["Lu", 0.8608, 0.3852, 0.6637], ["P", 0.3557, 0.6473, 0.8831], ["O", 0.2193, 0.2979, 0.8303], ["O", 0.3248, 0.1922, 0.9652], ["Lu", 0.2885, 0.4887, 0.6621], ["O", 0.1682, 0.321, 0.6308], ["O", 0.3425, 0.6743, 0.9645], ["Lu", 0.9046, 0.9231, 0.711], ["O", 0.3184, 0.3365, 0.6849], ["O", 0.6673, 0.8588, 0.7157], ["O", 0.818, 0.7499, 0.6819], ["O", 0.6074, 0.2157, 0.7475], ["O", 0.7228, 0.0168, 0.9111], ["O", 0.6743, 0.059, 0.6729], ["O", 0.8607, 0.7949, 0.7513], ["P", 0.8277, 0.008, 0.8887], ["O", 0.456, 0.9658, 0.6311], ["P", 0.9494, 0.7282, 0.7647], ["P", 0.5494, 0.9791, 0.7904], ["O", 0.6675, 0.3166, 0.6326], ["Lu", 0.2077, 0.2764, 0.8771], ["P", 0.4909, 0.2258, 0.7305], ["O", 0.3891, 0.6947, 0.8511], ["P", 0.9978, 0.3034, 0.7118], ["O", 0.6631, 0.9987, 0.7652], ["O", 0.4474, 0.0312, 0.8622], ["O", 0.7782, 0.3741, 0.8348], ["O", 0.4681, 0.1151, 0.9127], ["O", 0.6634, 0.3347, 0.9644], ["O", 0.6819, 0.8875, 0.6334], ["Lu", 0.5031, 0.8162, 0.934], ["O", 0.4886, 0.6733, 0.7492], ["O", 0.9992, 0.5396, 0.964], ["O", 0.8636, 0.3246, 0.7109], ["O", 0.8887, 0.0276, 0.6696], ["Lu", 0.3452, 0.438, 0.7354], ["O", 0.0101, 0.486, 0.6304], ["O", 0.2461, 0.4859, 0.8845], ["Lu", 0.499, 0.3257, 0.6631], ["O", 0.1836, 0.8283, 0.6294], ["O", 0.3263, 0.6952, 0.6323], ["O", 0.6537, 0.6629, 0.8115]]}, "definitions": "The barrier for holes is the channel's valence edge less the insulator's, and that for electrons is the insulator's conduction edge less the channel's. By our own rule, the glass's valence edge passes over one filled level for every 20 anions, which in oxides usually puts it 0.2 to 0.7 eV under the highest, and with nitrogen can put it further. Its conduction edge passes over up to as many empty levels that are spread over fewer than ten atoms.", "run_times": ["r²SCAN and HSE06 on the channel's crystal (8 atoms): 8 s on 16 vCPUs (Intel Xeon).", "melt, quench and vibrations of the glass with PET-MAD, 6 runs (108 atoms): 1,271 to 2,222 s each on 4 vCPUs (AMD EPYC, Intel Xeon).", "r²SCAN relaxation of the glass in the DFT code, 6 runs (108 atoms): 441 to 1,152 s each on 16 vCPUs (AMD EPYC, Intel Xeon).", "levels of the glass in the DFT code, once with HSE06 and twice with dielectric-dependent PBE0, 6 runs (108 atoms): 359 to 1,493 s each on 16 vCPUs (AMD EPYC, Intel Xeon).", "melt and quench of the insulator on the channel with PET-MAD, 10 runs (276 atoms): 870 to 1,468 s each on 16 vCPUs (AMD EPYC, Intel Xeon).", "r²SCAN relaxation of the stack in the DFT code, 10 runs (372 atoms): 247 to 633 s each on 16 vCPUs (AMD EPYC, Intel Xeon)."]}